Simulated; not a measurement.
{"formula": "Ba5Ca4", "space_group": "I4/mmm", "property": "orbital make-up of the electronic states", "method": {"name": "r²SCAN, with Löwdin's projections of the states", "program": "our DFT code", "known_error": "In our tests on 61 crystals, our DFT code and VASP agreed within 0.05 eV on a centre and 1 point on a share nine times in ten, but another choice of orbitals often changes a share by 10 to 60% of itself, and typically moves a centre by 0.1 eV, or by 0.3 for an early metal's d and 0.7 for a metal's p."}, "notes": ["Our DFT code projects the states on free atoms' orbitals, made orthogonal by Löwdin's method, and our own script averages over energy, so counts and shares are approximate."], "caution": "Some of these results are doubtful; see the notes after them.", "values": {"filled_shells": null, "shares_at_the_fermi_level_percent": null}, "structure": {"cell": {"a": 14.035, "c": 5.05}, "sites": [["Ba", "2a", 0, 0, 0], ["Ba", "8h", 0.3313, 0.3313, 0], ["Ca", "8i", 0.3489, 0, 0]], "relaxed_in": "r²SCAN", "starting_structure": "a calculated one from the Alexandria database"}, "ground_state": {"method": "r²SCAN", "program": "our DFT code", "energy_above_hull_meV_per_atom": 26, "magnetic_order": "ferromagnetic"}, "notes_on_the_results": {"notes": ["A run for this analysis departs from the ground state's: a moment differs by 0.16 μB. So one of the two isn't converged, or they are in different states. For that reason its figures, which follow, don't count as the crystal's values. Filled states per atom, of the shells that this analysis covers, with their centre, and in brackets their mean energies around the 10% and the 90% mark: Ba 5p, 6.0 electrons at −14.58 eV (−14.84 to −14.39). Energies are from the Fermi level, and states are counted down to −17 eV. A shell may have gaps between its marks, and a little weight in a distant band can pull either one far out.", "A run for this analysis departs from the ground state's: a moment differs by 0.16 μB. So one of the two isn't converged, or they are in different states. For that reason its figures, which follow, don't count as the crystal's values. States at the Fermi level, per eV and per atom of each element: Ba 5d 0.949 and Ca 3d 0.488. So the states there are 57% Ba 5d, 24% Ca 3d and 19% in other orbitals. The d shells of Ba and Ca are wide enough to take in part of their neighbours' states, so their shares can be too high. All the states, of both spins, per eV and atom: 0.923 at the Fermi level. Below it they average 1.358 over 0.3 eV and 0.975 over 1.5 eV, and above it 1.543 and 1.884. Averaged over about 0.1 eV, the curve that gives those means has 1.474 at its own Fermi level, so the figures at the Fermi level depend much on how the states are smeared and sampled. Within 1.5 eV of the Fermi level, and averaged over about 0.1 eV, that density is highest (2.96) at +0.95 eV. It is lowest (0.54) at the lower end of that range.", "The remaining notes are on the crystal's structure and ground state.", "Another structure of this formula, one from Alexandria in space group I4/mmm too but with its atoms arranged differently, lies 6 meV per atom below the crystal.", "DFT often gives a metal weak moments that the real one lacks, so this one's may not be real."]}, "run_times": {"this_property": ["Our DFT code, r²SCAN single point with density of states, 4 runs (9 atoms, 14×14×14 k-mesh for the density of states, spin-polarised): from 5.1 min (11×11×11 k-mesh) to 10 min (8×8×8 k-mesh) on 16 vCPUs, summing to 33 min.", "Of these, the runs added for the analysis of the shells (methods run: r²SCAN) used 4.1 vCPU-hours.", "Of these, the runs added for the analysis of the Fermi level (methods run: r²SCAN) used 4.8 vCPU-hours.", "A calculation may also rest on runs that weren't added for it."]}}